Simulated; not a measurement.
{"material": "amorphous SiO₂/largely crystalline HfO₂ with an oxide layer of 50% Nb and 50% Sc, at 10.9×10¹⁴ cations/cm²", "family": "thinner and thicker dipole layers between amorphous silica and largely crystalline hafnia", "design": {"dopant": "Nb", "codopant": "Sc", "share": 50, "cations": 12}, "added_cations_1e14_per_cm2": {"Nb": 5.44, "Sc": 5.44}, "method": "Learned potentials made this structure. NEP89 quenched the two films, and PET-MAD relaxed them, and then, with every mass set to 25 u, melted the middle of the stack at 5000 K, held it at 3200 K for 4.5 ps, cooled it to 1400 K in 9 ps and then to 100 K, and relaxed it. r²SCAN at 500 eV (PAW, Γ point, dipole correction) then relaxed it for up to 12 steps, towards 0.12 eV/Å. Atoms tagged 0 stayed where the potentials put them, and those tagged 2 moved as one body. The undoped stacks' and crystalline oxides' values were calculated beforehand in the DFT code, with the same PAW files. A threshold shift is the vacuum step of a blank, which is the same stack with a layer of HfO₂, less this stack's. The blank's layer has as many cations as this one. What HSE06 adds to the blank is taken from a blank with eight. No cell was tested for whether bonds still join the silica to the hafnia.", "check_against_measurements": "At this dose the method failed its check. With La, Al and Y, mean shifts from the blank were 0.37 V off, where predicting no shift gives 0.29, though the three came out in the measured order. From the stack with no layer, which wasn't the check's zero, they were 0.20 V off. The measured values were interpolated or scaled from other doses, and the other elements and quantities are unchecked at this one. No measured shift was compared for Nb. Measured with Sc alone, in other stacks: −0.05 V for a whole film of its oxide, with fixed charge taken out (Adachi et al., ECS Transactions 11(4), 157, 2007).", "limits": "There is no silicon channel, gate metal or fixed charge, and the layer was put at the interface by hand. The potentials have no explicit long-range electrostatics. PET-MAD's energies favour large dipoles more than r²SCAN's do, so it probably exaggerates differences between layers. The slab's free faces can set its gap. The melt's height is fixed by an assumed volume for each oxide, which the added thickness mostly repeats.", "note": "This is one small glass. Its step scatters from glass to glass by 0.6 to 1.2 V, depending on the layer, so only the mean of many is a prediction. A state's shares are as the DFT code divides it among the atoms, and another division would give other shares.", "zero_of_the_shifts": "The blank only adds HfO₂ to HfO₂, which should shift nothing, yet its vacuum step lies 0.41 ± 0.05 V from that of the stack with no layer, for an unknown cause. So the zero of these shifts is unsure by about that much, and those from the blank were mostly more negative than the measured ones. This layer's mean shift is negative from the blank and positive from the stack with no layer, so the calculation doesn't show which way it moves a threshold.", "threshold_shift_of_all_cells_V": {"mean": -0.199, "standard_error": 0.065, "cells": 128, "mean_from_the_stack_with_no_layer": 0.211}, "r2SCAN": {"vacuum_step_hafnia_less_silica_eV": -1.925, "slab_gap_eV": 3.421, "highest_filled_state_shares": {"Si": 0.0, "O": 0.95, "Hf": 0.03, "Sc": 0.01, "Nb": 0.01}, "lowest_empty_state_shares": {"Si": 0.0, "O": 0.34, "Hf": 0.07, "Sc": 0.03, "Nb": 0.56}, "threshold_shift_V": -0.011, "largest_force_left_eV_per_angstrom": 0.107, "dopants": {"Nb": {"effective_coordination_number": 4.72, "oxygen_bond_angstrom": 1.921, "share_of_its_oxygens_on_Si": 0.21, "share_of_its_oxygens_on_Hf": 0.57}, "Sc": {"effective_coordination_number": 5.23, "oxygen_bond_angstrom": 2.085, "share_of_its_oxygens_on_Si": 0.34, "share_of_its_oxygens_on_Hf": 0.52}}, "Si_O_Si_bridges": 41, "oxygens_on_one_Si": 14, "O_O_bonds": 0}, "structure_from_the_learned_potentials": {"cell_angstrom": [10.5, 10.5, 31.0], "elements": "Si O Si Si Si O O Si O O Si O O O O O Si O Si O O O O Si O Si Si O O O O Si O O O Si Si Si O O O Si Si Si Si O Si O O O O O O Si O O Si O O O O O O O O O Si O O Si O O Hf Hf O O O O Hf O Hf O O O O O O O Hf O O O O Hf Hf O O O Hf Hf O O Hf Hf O O O Hf O O O O O O O Hf Hf O Hf O O O O O O O O Hf O Hf O Hf Hf O O Hf O Hf O Hf O Hf Hf O O Sc O O Nb O Sc O O O O O O Nb O O O Nb Sc O O O O O O O O O Sc Nb Nb O Nb O Sc Sc", "tags": "000101000001100001110101011000110100001110110110101011000011010011101011212221211122111211212222122122212211221122212211112211121211211221221111111111111111111111111111111111111111", "positions_angstrom": [[4.517, 4.554, 6.419], [3.075, 4.313, 7.113], [4.161, 9.939, 6.436], [7.37, 7.498, 12.506], [8.043, 7.101, 6.502], [4.456, 0.569, 10.427], [4.951, 3.144, 5.763], [3.866, 0.668, 8.917], [1.1, 3.578, 8.779], [8.564, 9.489, 8.868], [5.426, 1.963, 6.78], [9.181, 10.113, 11.444], [0.09, 1.719, 12.236], [9.339, 2.092, 8.508], [1.422, 2.11, 6.672], [8.844, 5.83, 5.906], [1.598, 0.598, 7.253], [4.052, 9.935, 12.884], [2.511, 9.612, 13.417], [8.075, 7.821, 11.077], [9.036, 8.365, 6.564], [4.199, 4.8, 11.328], [6.899, 2.22, 7.345], [9.893, 7.222, 14.082], [2.257, 0.732, 8.731], [5.727, 5.331, 11.185], [9.076, 8.925, 10.352], [7.51, 6.721, 8.0], [4.508, 1.939, 8.134], [8.569, 0.456, 6.611], [2.066, 6.524, 11.146], [0.987, 7.709, 11.494], [5.689, 4.797, 7.526], [7.06, 2.844, 15.253], [2.621, 10.382, 6.217], [6.006, 6.187, 8.298], [9.541, 4.578, 6.621], [8.461, 1.982, 7.126], [6.816, 8.908, 13.087], [5.738, 6.205, 9.85], [0.059, 8.217, 10.241], [9.264, 9.726, 7.4], [2.779, 5.309, 11.972], [3.665, 4.832, 14.661], [1.624, 3.633, 7.226], [1.765, 8.987, 12.119], [9.135, 0.928, 12.371], [5.227, 0.574, 5.965], [6.205, 6.37, 12.362], [0.638, 4.596, 6.362], [1.74, 4.081, 12.23], [5.017, 7.252, 7.578], [10.464, 7.111, 12.573], [4.298, 0.865, 12.016], [9.304, 4.631, 8.255], [4.519, 5.859, 5.428], [5.155, 7.275, 5.951], [0.322, 10.137, 7.445], [0.024, 6.056, 14.944], [2.874, 1.629, 12.084], [6.736, 7.377, 5.567], [5.676, 4.073, 18.879], [4.384, 8.617, 5.53], [4.37, 9.854, 8.076], [6.831, 4.163, 11.08], [9.497, 3.773, 10.664], [8.212, 3.548, 11.699], [8.979, 3.137, 6.104], [6.735, 9.483, 16.27], [10.008, 3.449, 9.14], [5.299, 4.688, 14.846], [3.261, 5.825, 13.438], [3.664, 2.909, 24.051], [1.456, 1.13, 21.489], [8.908, 1.498, 23.566], [3.666, 1.537, 25.526], [1.917, 4.027, 23.749], [3.165, 0.08, 21.55], [0.166, 2.912, 24.047], [9.259, 8.483, 19.995], [5.586, 7.7, 21.225], [6.045, 2.751, 21.032], [5.413, 1.498, 23.565], [3.662, 6.797, 25.497], [5.2, 5.787, 20.706], [9.462, 1.697, 17.083], [1.344, 10.027, 19.565], [1.919, 9.284, 23.737], [5.076, 0.963, 21.546], [7.436, 8.169, 21.919], [7.165, 4.358, 25.57], [2.52, 8.644, 14.714], [3.661, 4.355, 25.572], [0.168, 8.167, 24.018], [5.413, 5.505, 25.135], [8.913, 4.024, 23.755], [1.244, 1.985, 19.52], [3.671, 9.593, 25.556], [8.918, 0.242, 25.143], [0.964, 3.994, 20.046], [5.413, 4.025, 23.76], [0.167, 4.357, 25.564], [7.168, 8.164, 24.022], [0.399, 8.182, 18.685], [0.164, 6.797, 25.49], [5.41, 6.752, 23.543], [10.189, 9.712, 17.518], [3.275, 9.369, 19.825], [5.422, 9.282, 23.74], [1.917, 6.757, 23.539], [3.998, 1.062, 19.333], [4.423, 2.071, 16.881], [7.162, 1.539, 25.527], [0.169, 9.595, 25.556], [0.167, 1.538, 25.517], [8.839, 9.883, 21.402], [3.669, 8.164, 24.019], [7.162, 6.797, 25.498], [5.446, 0.178, 17.331], [2.953, 3.726, 18.953], [2.529, 4.927, 21.06], [4.952, 7.778, 15.093], [8.909, 6.753, 23.54], [7.171, 9.594, 25.561], [7.236, 0.632, 21.376], [3.576, 7.908, 21.783], [0.133, 5.775, 20.505], [1.916, 5.505, 25.128], [0.169, 7.822, 21.987], [7.162, 2.911, 24.053], [0.046, 0.003, 22.085], [7.604, 2.1, 19.846], [8.914, 5.505, 25.13], [3.682, 2.59, 21.864], [0.492, 2.952, 21.786], [5.42, 0.243, 25.144], [1.921, 1.501, 23.564], [7.384, 4.783, 14.996], [8.917, 9.282, 23.738], [1.92, 0.243, 25.142], [8.9, 0.791, 13.953], [1.831, 6.753, 21.455], [4.407, 4.006, 20.494], [0.464, 4.381, 18.006], [2.763, 5.401, 15.891], [5.143, 2.349, 14.709], [7.968, 5.797, 19.583], [3.269, 3.259, 14.376], [6.002, 5.935, 18.552], [7.243, 5.598, 17.042], [3.319, 7.444, 16.375], [1.726, 0.405, 14.075], [10.074, 8.667, 14.724], [1.599, 8.137, 17.045], [6.131, 7.674, 19.344], [4.517, 6.416, 17.639], [8.046, 1.939, 11.727], [5.818, 9.27, 14.67], [5.206, 9.618, 20.639], [8.333, 4.125, 13.24], [1.679, 1.094, 17.142], [3.026, 2.043, 18.099], [9.062, 2.277, 15.224], [9.837, 6.678, 17.862], [0.538, 2.951, 14.777], [9.059, 4.265, 16.172], [2.159, 7.611, 19.642], [4.064, 9.359, 17.902], [6.734, 1.164, 18.428], [8.242, 6.873, 13.807], [9.031, 3.47, 19.376], [5.378, 1.674, 12.863], [9.017, 6.802, 21.158], [10.478, 0.879, 18.328], [1.541, 2.406, 13.169], [4.909, 0.346, 15.275], [9.006, 5.055, 18.106], [9.243, 0.76, 19.824], [0.75, 4.638, 15.964], [0.941, 9.579, 15.732]]}, "structure_after_r2SCAN": {"cell_angstrom": [10.5, 10.5, 31.0], "elements": "Si O Si Si Si O O Si O O Si O O O O O Si O Si O O O O Si O Si Si O O O O Si O O O Si Si Si O O O Si Si Si Si O Si O O O O O O Si O O Si O O O O O O O O O Si O O Si O O Hf Hf O O O O Hf O Hf O O O O O O O Hf O O O O Hf Hf O O O Hf Hf O O Hf Hf O O O Hf O O O O O O O Hf Hf O Hf O O O O O O O O Hf O Hf O Hf Hf O O Hf O Hf O Hf O Hf Hf O O Sc O O Nb O Sc O O O O O O Nb O O O Nb Sc O O O O O O O O O Sc Nb Nb O Nb O Sc Sc", "tags": "000101000001100001110101011000110100001110110110101011000011010011101011212221211122111211212222122122212211221122212211112211121211211221221111111111111111111111111111111111111111", "positions_angstrom": [[4.517, 4.554, 6.419], [3.075, 4.313, 7.113], [4.161, 9.939, 6.436], [7.336, 7.345, 12.369], [8.043, 7.101, 6.502], [4.542, 0.509, 10.368], [4.951, 3.144, 5.763], [3.866, 0.668, 8.917], [1.1, 3.578, 8.779], [8.564, 9.489, 8.868], [5.426, 1.963, 6.78], [9.178, 9.892, 11.416], [0.042, 1.605, 11.916], [9.339, 2.092, 8.508], [1.422, 2.11, 6.672], [8.844, 5.83, 5.906], [1.598, 0.598, 7.253], [3.996, 9.905, 12.756], [2.416, 9.584, 13.174], [8.037, 7.655, 10.944], [9.036, 8.365, 6.564], [4.152, 4.684, 11.173], [6.899, 2.22, 7.345], [9.892, 7.216, 13.836], [2.257, 0.732, 8.731], [5.686, 5.181, 11.082], [9.05, 8.778, 10.264], [7.51, 6.721, 8.0], [4.508, 1.939, 8.134], [8.569, 0.456, 6.611], [2.067, 6.452, 10.828], [0.998, 7.617, 11.252], [5.689, 4.797, 7.526], [6.843, 2.904, 15.064], [2.621, 10.382, 6.217], [6.006, 6.187, 8.298], [9.541, 4.578, 6.621], [8.461, 1.982, 7.126], [6.7, 8.712, 12.943], [5.739, 6.2, 9.856], [0.019, 8.09, 10.034], [9.264, 9.726, 7.4], [2.698, 5.23, 11.7], [3.446, 4.803, 14.421], [1.624, 3.633, 7.226], [1.775, 8.916, 11.844], [9.11, 0.81, 12.149], [5.227, 0.574, 5.965], [6.243, 6.101, 12.345], [0.638, 4.596, 6.362], [1.649, 4.008, 11.893], [5.017, 7.252, 7.578], [10.517, 6.996, 12.358], [4.29, 0.849, 11.92], [9.304, 4.631, 8.255], [4.519, 5.859, 5.428], [5.155, 7.275, 5.951], [0.322, 10.137, 7.445], [0.094, 6.205, 14.81], [2.876, 1.618, 11.876], [6.736, 7.377, 5.567], [5.439, 3.966, 18.529], [4.384, 8.617, 5.53], [4.37, 9.854, 8.076], [6.741, 3.985, 10.893], [9.446, 3.757, 10.633], [8.116, 3.375, 11.527], [8.979, 3.137, 6.104], [6.441, 9.275, 16.126], [10.008, 3.449, 9.14], [5.062, 4.662, 14.61], [3.063, 5.78, 13.18], [3.241, 2.842, 23.608], [1.059, 1.038, 21.059], [8.484, 1.431, 23.122], [3.243, 1.47, 25.082], [1.494, 3.96, 23.305], [2.786, 0.01, 21.198], [-0.258, 2.846, 23.603], [8.851, 8.483, 19.582], [5.207, 7.651, 20.799], [5.712, 2.751, 20.748], [4.989, 1.432, 23.122], [3.239, 6.73, 25.053], [4.865, 5.732, 20.291], [9.179, 1.852, 16.679], [0.965, 10.037, 19.215], [1.496, 9.217, 23.294], [4.692, 0.905, 21.105], [7.042, 8.126, 21.492], [6.741, 4.29, 25.126], [2.329, 8.659, 14.484], [3.238, 4.288, 25.128], [-0.256, 8.1, 23.574], [4.989, 5.438, 24.691], [8.49, 3.957, 23.311], [0.907, 1.96, 19.1], [3.247, 9.526, 25.112], [8.494, 0.176, 24.699], [0.62, 3.935, 19.688], [4.989, 3.958, 23.316], [-0.257, 4.29, 25.12], [6.744, 8.097, 23.578], [-0.013, 8.252, 18.268], [-0.26, 6.73, 25.046], [4.987, 6.685, 23.1], [9.777, 9.786, 17.109], [2.854, 9.287, 19.492], [4.998, 9.215, 23.296], [1.493, 6.69, 23.095], [3.674, 0.963, 18.981], [4.108, 1.975, 16.588], [6.738, 1.472, 25.083], [-0.255, 9.528, 25.112], [-0.257, 1.471, 25.073], [8.435, 9.866, 20.985], [3.245, 8.098, 23.575], [6.738, 6.73, 25.054], [5.148, 0.024, 17.104], [2.667, 3.641, 18.535], [2.189, 4.892, 20.624], [4.686, 7.67, 14.826], [8.485, 6.686, 23.096], [6.748, 9.527, 25.117], [6.822, 0.594, 20.932], [3.161, 7.842, 21.316], [-0.275, 5.66, 20.186], [1.493, 5.438, 24.684], [-0.246, 7.782, 21.545], [6.738, 2.844, 23.609], [-0.352, -0.058, 21.695], [7.227, 2.15, 19.48], [8.491, 5.438, 24.686], [3.283, 2.536, 21.408], [0.083, 2.861, 21.371], [4.996, 0.176, 24.7], [1.497, 1.434, 23.12], [7.112, 4.835, 14.687], [8.494, 9.215, 23.294], [1.497, 0.176, 24.698], [8.853, 0.777, 13.728], [1.405, 6.682, 21.024], [4.083, 3.949, 20.084], [0.188, 4.388, 17.67], [2.552, 5.359, 15.642], [4.963, 2.339, 14.602], [7.637, 5.738, 19.192], [3.072, 3.224, 14.131], [5.713, 5.868, 18.204], [6.95, 5.555, 16.672], [2.996, 7.473, 16.142], [1.628, 0.405, 13.766], [9.92, 8.73, 14.309], [1.248, 8.233, 16.705], [5.845, 7.622, 18.962], [4.202, 6.348, 17.352], [8.005, 1.76, 11.43], [5.614, 9.134, 14.464], [4.817, 9.549, 20.209], [8.225, 3.879, 13.081], [1.325, 1.03, 16.75], [2.683, 1.946, 17.744], [8.841, 2.42, 14.769], [9.5, 6.681, 17.528], [0.382, 2.971, 14.41], [8.883, 4.4, 15.76], [1.69, 7.574, 19.236], [3.676, 9.228, 17.565], [6.407, 1.158, 18.082], [8.272, 6.728, 13.606], [8.737, 3.437, 18.969], [5.351, 1.654, 12.78], [8.619, 6.771, 20.743], [10.068, 0.941, 17.93], [1.448, 2.366, 12.88], [4.794, 0.275, 15.084], [8.739, 5.029, 17.716], [8.863, 0.783, 19.445], [0.578, 4.607, 15.669], [0.7, 9.691, 15.399]]}, "run_times": ["melt and quench of 2 cells with the learned potential PET-MAD, 64 runs (180 atoms): 2,268 to 5,567 s each on 4 vCPUs (AMD EPYC, Intel Xeon).", "r²SCAN relaxation, 128 runs (180 atoms): 93 to 1,139 s each on 16 vCPUs (AMD EPYC, Intel Xeon).", "HSE06 single point, 4 runs (180 atoms): 490 to 1,133 s each on 16 vCPUs (AMD EPYC, Intel Xeon)."]}